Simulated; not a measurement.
{"formula": "Ca3In2Ge3", "space_group": "Cmcm", "property": "band gap", "method": {"name": "HSE06, without phonons or spin–orbit coupling", "program": "dft", "known_error": "In our tests HSE06 closed several narrow gaps, of up to 0.3 eV, and an optical one of 0.75 eV. A zero can also be false where the real crystal has a lower symmetry."}, "caution": "Some of these results are doubtful; see the notes after them.", "structure": {"cell": {"a": 4.431, "b": 11.889, "c": 15.048}, "sites": [["Ca", "4c", 0, 0.1647, 0.25], ["Ca", "8f", 0, 0.4429, 0.1156], ["In", "8f", 0, 0.2571, 0.5952], ["Ge", "4c", 0, 0.8768, 0.25], ["Ge", "8f", 0, 0.1129, 0.0508]], "relaxed_in": "r²SCAN", "starting_structure": "a guess, made by putting other elements into a known structure and scaling its cell"}, "values": {"band_gap_eV": 0.0, "band_gap_with_spin_orbit_eV": null}, "ground_state": {"method": "r²SCAN", "program": "dft", "energy_above_hull_meV_per_atom": 92, "band_gap_eV": 0.0, "magnetic_order": "none"}, "notes_on_the_results": {"notes": ["The valence and conduction bands overlap, by at least 0.58 eV.", "With spin–orbit coupling a gap may open where bands touch or cross.", "HSE06 with spin–orbit coupling wasn't run, since so plain a metal would have no gap with it either."]}, "run_times": {"this_property": ["HSE06 single point with band energies (16 atoms, 54 k-points, bands at 13 k-points): 88 s on 32 vCPUs (Intel Xeon)."]}}